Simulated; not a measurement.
{"reaction": "[Cd(H₂O)₇]²⁺ + CH₂N₅⁻ ⇌ [Cd(CH₂N₅)(H₂O)₅]⁺ + 2 H₂O", "what": "Binding of CH₂N₅⁻, to give Cd(II) with 1 × 5-aminotetrazolate, at a net charge of +1", "ligand": {"name": "5-aminotetrazolate", "as_a_neutral_molecule": "CH₃N₅", "SMILES_without_its_movable_protons,_and_with_its_donors_numbered": "Nc1[n-:1][n:2][n:3][n:4]1"}, "about": "An equilibrium in water at 25 °C and infinite dilution, of the sort that decides what wet etches, cleans and polishes dissolve and keep in solution. A complex here has one central atom, and is given in its lowest form found, with whatever number of bound waters that has. Ions and ligands are crossed to fill series, so many of these species would really precipitate, polymerise or react further, or form too slowly to be seen, and none of that is considered.", "series": ["Binding of CH₂N₅⁻, to give M(II) with 1 × 5-aminotetrazolate, at a net charge of +1", "Binding of L, with a charge of −1, to give Cd(II) with 1 × L, at a net charge of +1", "Binding of CH₂N₅⁻, to give Cd(II) with n × 5-aminotetrazolate, at a net charge of +2 − n"], "method": {"solvent": "There are two models of the water, both inside a continuum. The fuller one gives each solute 12 explicit outer waters, beyond any that are bound to its centre. The other has no outer waters. The continuum has no hydrogen bonds, and hydrates small or highly charged ions too weakly, so without outer waters a reaction that neutralises charge is often too favourable by many powers of ten.", "structures": "The learned potential OrbMol-v2, with a cheap continuum and corrections from DFT, searched the number of bound waters, the donors, the protons' places, the shape and the conformation. The lowest forms were then relaxed in B3LYP-D4 by PySCF, in C-PCM water with SMD's radii, with def2-SVP on H to F, def2-TZVP on heavier atoms (less the main groups' f functions), and diffuse functions on N, chalcogens and halogens. They were ranked by their free energy in ωB97M-V, the main method, less 8 kJ/mol for each bound water, which is our estimate of its gain from outer waters. The lowest was given outer waters, as were any close second and any likely form with one or two more bound waters, which may last only among outer ones. The lowest of those was then taken, by that method and the potential's vibrations, or by DFT's own where those were in doubt. It's used in every method. The model with no outer waters uses the form from which that cluster was begun, which needn't be its own lowest. Except under its clusters, a species is described below as it is with no outer waters.", "outer_waters": "The learned potential searched about 250 arrangements of the outer waters on that form, and B3LYP-D4 relaxed the whole of the likeliest cluster in which the solute keeps its protons and ligands. Its vibrations are from one-sided differences of DFT's forces, less the potential's estimate of their anharmonic error. A solute X has the chemical potential of X(H₂O)₁₂, less that of (H₂O)₁₂ at a twelfth of the liquid's concentration. One minimum so stands for the liquid's many arrangements. Bound waters may come off as it relaxes, which leaves more than 12 outer ones, and those further ones are subtracted at water's own chemical potential. The solute's conformation isn't searched again among the waters, so it may keep an inner hydrogen bond that they would really open. A free ligand, or an ion with only water's ligands, usually has the mean of two or three independent searches. Any CCSD(T) value with outer waters is ωB97M-V's, plus what CCSD(T) changes in the reaction without them, in which each proton is for this counted as H₃O⁺ less H₂O. There is none if a species has another form among the waters.", "free_energies": "All methods share the terms for nuclear motion: a rigid rotor with B3LYP-D4's unscaled harmonic vibrations, from differences of its forces, with Grimme's free-rotor entropy for modes under about 100 cm⁻¹. Small imaginary wavenumbers, which waters' nearly free turns often give, count as real. The terms include the spin's multiplicity and the symmetry number, which for a complex and its clusters is that of its donors on the nearest ideal polyhedron, halved if it's chiral and its ligand isn't. A linear complex has the whole molecule's, if that is larger. Other forms, conformers and orbital degeneracy aren't counted. Solutes are at 1 mol/L, and water is the pure liquid.", "energies": "Final energies are single points by PySCF, in the def2-TZVPD basis with density fitting, in SMD's continuum of water at 25 °C, with SMD18's radii for Br and I and at least 2 Å for each metal. Elements past Kr have def2's scalar-relativistic core potentials, and there is no other relativity, no spin–orbit coupling and no counterpoise correction. The second continuum is C-PCM, with 1.2 times the van der Waals radii (1.32 Å for H, and at least 2.4 Å for metals) and no surface tensions. The values in a vacuum are on the same structures. There most ions with two or more negative charges don't bind their last electrons, which only the basis holds in. CCSD(T) is a composite estimate of its basis limit in a vacuum, with ωB97M-V's solvation energy added: Hartree–Fock in quadruple zeta, MP2's correlation extrapolated from triple and quadruple zeta (both by PySCF), and Psi4's DLPNO-CCSD(T) less its local MP2 in triple zeta, with its normal cut-offs, but for a tight one on pairs and looser ones on triples. The bases are jun-cc-pV(n+d)Z for H, B to F and Al to Cl, cc-pwCVnZ for the d block, and aug-cc-pwCVnZ less its highest diffuse shell for the heavier p block, with core potentials from Cu on. The d block's outer cores and the heavier p block's d shells are correlated, and other cores are frozen. On 14 small reactions of ours, the local approximation was 0.014 eV (0.6% of their mean size) from canonical CCSD(T) on average, and at most 0.04 eV (3%), and bound every complex a little too weakly.", "water": "With outer waters, a water molecule's chemical potential is the step from (H₂O)₁₂ to (H₂O)₁₃, by the means of about 16 searches of each. Without them, it's that of one molecule in the continuum, at 55.34 mol/L.", "properties": "Charges, spins and Wiberg's bond orders are of ωB97M-V's orbitals in SMD, in intrinsic atomic orbitals that are built on the free atoms' Hartree–Fock orbitals. The frontier levels are that calculation's too, where the lowest empty one is often a diffuse state, and the dipole is about the centre of mass.", "tests": "Of 464 species that were searched again with twice the starts, 13 came out over 14 kJ/mol lower with outer waters, which is 2.5 powers of ten in a constant, and 13 as much higher. The largest fall was 25 kJ/mol. Of 925 searches of outer waters on ions that had several, 1 ended over 25 kJ/mol above their middle one, or the lower of two. Such a stray is left out, but wouldn't be noticed in a complex with a ligand, which nearly always has only one. In 189 reactions with no outer waters, ωB97M-V/def2-QZVPPD was 2.9 kJ/mol from the main method on average (4.2% of their free energies' mean size). In 189 reactions with no outer waters, ωB97M-V by Psi4 was 0.9 kJ/mol from the main method on average (1.3% of their free energies' mean size).", "runs": "The runs below include those on rival forms, whose warnings needn't apply to the forms that are used."}, "free_energy's_parts_kJ_per_mol": {"ωB97M-V energy in a vacuum": -718.3, "ωB97M-V SMD solvation": 680.0, "B3LYP-D4 nuclear motion, with spin and symmetry": 9.0, "total with no outer waters": -29.3, "ωB97M-V change to the model with outer waters": -1.2, "total with 12 outer waters": -30.5}, "species": [{"species": "[Cd(H₂O)₇]²⁺", "spin": "singlet", "coordination_number": 7, "shape": "capped trigonal prismatic", "bonds_to_the_centre": [{"donor": "H₂O", "B3LYP-D4_lengths_Å": [2.363, 2.377, 2.39, 2.394, 2.402, 2.414, 2.434], "ωB97M-V_bond_orders": [0.1, 0.1, 0.09, 0.09, 0.09, 0.09, 0.08]}], "ωB97M-V_charges_e": {"Cd": 1.61, "H₂O, on average": 0.06}, "most_positive_proton": {"on": "O", "ωB97M-V_charge_e": 0.429, "B3LYP-D4_bond_length_Å": 0.971}, "ωB97M-V_levels_eV": {"highest filled": -11.826, "lowest empty": 0.205}, "ωB97M-V_dipole_D": 5.0, "ωB97M-V_SMD_solvation_energy_kJ_per_mol": -905.4, "CCSD_T1_diagnostic": 0.0099, "B3LYP-D4_zero_point_energy_kJ_per_mol": 440.9, "B3LYP-D4_symmetric_stretch_of_the_bonds_to_the_centre_cm⁻¹": 290, "symmetry_number": 2, "searched": {"relaxations by the learned potential": 264, "constitutions ranked by DFT": 12, "forms that DFT began to relax": 7}, "other_forms": [{"form": "[Cd(H₂O)₆]²⁺", "spin": "singlet", "shape": "octahedral", "donors": {"H₂O": 6}}, {"form": "[Cd(H₂O)₅]²⁺", "spin": "singlet", "shape": "trigonal bipyramidal", "donors": {"H₂O": 5}}], "forms_compared_with_outer_waters": {"about": "Each is from its own search, and as DFT left it. Their free energies are by ωB97M-V and the learned potential's vibrations, and are unsure by about 10 kJ/mol. ", "forms": [{"form": "[Cd(H₂O)₇]²⁺", "spin": "singlet", "shape": "capped trigonal prismatic", "donors": {"H₂O": 7}, "free_energy_kJ_per_mol": 0}, {"form": "[Cd(H₂O)₆]²⁺", "spin": "singlet", "shape": "octahedral", "donors": {"H₂O": 6}, "free_energy_kJ_per_mol": 0}]}, "its_clusters_with_outer_waters": [{"hydrogen_bonds_given_to_the_outer_waters": 13, "hydrogen_bonds_taken_from_them": 3, "ωB97M-V_charge_on_them_e": 0.59, "B3LYP-D4_bonds_to_the_centre_Å": {"H₂O": [2.393, 2.398, 2.408, 2.408, 2.417, 2.456, 2.457]}, "ωB97M-V_chemical_potential_less_that_with_no_outer_waters_kJ_per_mol": -9.7}, {"hydrogen_bonds_given_to_the_outer_waters": 14, "hydrogen_bonds_taken_from_them": 4, "ωB97M-V_charge_on_them_e": 0.58, "B3LYP-D4_bonds_to_the_centre_Å": {"H₂O": [2.386, 2.4, 2.403, 2.42, 2.434, 2.437, 2.493]}, "ωB97M-V_chemical_potential_less_that_with_no_outer_waters_kJ_per_mol": -15.1}]}, {"species": "CH₂N₅⁻", "spin": "singlet", "most_positive_proton": {"on": "N", "ωB97M-V_charge_e": 0.323, "B3LYP-D4_bond_length_Å": 1.018}, "ωB97M-V_most_negative_donor's_charge_e": -0.46, "ωB97M-V_levels_eV": {"highest filled": -8.246, "lowest empty": 1.527}, "ωB97M-V_dipole_D": 6.86, "ωB97M-V_SMD_solvation_energy_kJ_per_mol": -283.6, "CCSD_T1_diagnostic": 0.0136, "B3LYP-D4_zero_point_energy_kJ_per_mol": 131.9, "symmetry_number": 1, "searched": {"relaxations by the learned potential": 176, "constitutions ranked by DFT": 1, "forms that DFT began to relax": 3}, "its_clusters_with_outer_waters": [{"hydrogen_bonds_given_to_the_outer_waters": 1, "hydrogen_bonds_taken_from_them": 5, "ωB97M-V_charge_on_them_e": -0.41, "ωB97M-V_chemical_potential_less_that_with_no_outer_waters_kJ_per_mol": 4.0}, {"hydrogen_bonds_given_to_the_outer_waters": 1, "hydrogen_bonds_taken_from_them": 6, "ωB97M-V_charge_on_them_e": -0.39, "ωB97M-V_chemical_potential_less_that_with_no_outer_waters_kJ_per_mol": 0.6}, {"hydrogen_bonds_given_to_the_outer_waters": 2, "hydrogen_bonds_taken_from_them": 6, "ωB97M-V_charge_on_them_e": -0.38, "ωB97M-V_chemical_potential_less_that_with_no_outer_waters_kJ_per_mol": 3.7}]}, {"species": "[Cd(CH₂N₅)(H₂O)₅]⁺", "spin": "singlet", "coordination_number": 6, "shape": "distorted octahedral", "opposite_each_other": ["H₂O and H₂O", "H₂O and H₂O", "H₂O and ring N (like atom 1) of CH₂N₅"], "bonds_to_the_centre": [{"donor": "ring N (like atom 1) of CH₂N₅", "B3LYP-D4_lengths_Å": [2.246], "ωB97M-V_bond_orders": [0.19]}, {"donor": "H₂O", "B3LYP-D4_lengths_Å": [2.317, 2.359, 2.367, 2.414, 2.419], "ωB97M-V_bond_orders": [0.12, 0.1, 0.09, 0.09, 0.09]}], "ωB97M-V_charges_e": {"Cd": 1.58, "CH₂N₅": -0.79, "H₂O, on average": 0.04}, "most_positive_proton": {"on": "O", "ωB97M-V_charge_e": 0.434, "B3LYP-D4_bond_length_Å": 0.972}, "ωB97M-V_levels_eV": {"highest filled": -9.126, "lowest empty": 0.364}, "ωB97M-V_dipole_D": 23.91, "ωB97M-V_SMD_solvation_energy_kJ_per_mol": -447.4, "CCSD_T1_diagnostic": 0.0119, "B3LYP-D4_zero_point_energy_kJ_per_mol": 457.3, "symmetry_number": 4, "searched": {"relaxations by the learned potential": 660, "constitutions ranked by DFT": 87, "forms that DFT began to relax": 15}, "other_forms": [{"form": "[Cd(CH₂N₅)(H₂O)₅]⁺", "spin": "singlet", "shape": "octahedral", "donors": {"ring N (like atom 2) of CH₂N₅": 1, "H₂O": 5}}, {"form": "[Cd(CH₂N₅)(H₂O)₄]⁺", "spin": "singlet", "shape": "square pyramidal", "donors": {"ring N (like atom 1) of CH₂N₅": 1, "H₂O": 4}}], "B3LYP-D4_harmonic_wavenumbers_cm⁻¹": "29i 33 38 51 59 69 72 85 95 99 106 107 116 133 145 168 204 243 252 255 296 299 318 326 357 376 396 425 438 451 456 467 504 533 709 720 726 732 754 793 1051 1112 1132 1155 1189 1315 1485 1547 1570 1575 1576 1583 1594 1611 3510 3526 3531 3613 3748 3751 3753 3802 3805 3824 3829 3829", "B3LYP-D4_atoms_Å": "Cd 0.000 0.000 0.000; N -2.702 -1.810 -1.585; C -2.075 -2.476 -0.546; N -1.165 -1.903 0.254; N -0.707 -2.891 1.051; N -1.318 -3.994 0.741; N -2.194 -3.775 -0.259; H -3.423 -2.367 -2.041; H -3.062 -0.891 -1.326; O -0.127 -0.597 -2.336; O -1.750 1.505 -0.526; O 1.741 1.372 -0.673; O -0.175 1.059 2.100; O 1.667 -1.327 1.146; H -1.010 -1.017 -2.435; H -0.138 0.167 -2.933; H -1.620 2.398 -0.168; H -1.839 1.628 -1.485; H 1.483 1.969 -1.395; H 2.049 1.956 0.040; H 0.607 0.898 2.654; H -0.243 2.026 2.036; H 2.366 -1.642 0.551; H 1.114 -2.117 1.337", "forms_compared_with_outer_waters": {"about": "Each is from its own search, and as DFT left it. Their free energies are by ωB97M-V and the learned potential's vibrations, and are unsure by about 10 kJ/mol. ", "forms": [{"form": "[Cd(CH₂N₅)(H₂O)₅]⁺", "spin": "singlet", "shape": "octahedral", "donors": {"ring N (like atom 1) of CH₂N₅": 1, "H₂O": 5}, "free_energy_kJ_per_mol": 0}, {"form": "[Cd(CH₂N₅)(H₂O)₅]⁺", "spin": "singlet", "shape": "octahedral", "donors": {"ring N (like atom 2) of CH₂N₅": 1, "H₂O": 5}, "free_energy_kJ_per_mol": 10}, {"form": "[Cd(CH₂N₅)(H₂O)₆]⁺", "spin": "singlet", "shape": "capped octahedral", "donors": {"ring N (like atom 2) of CH₂N₅": 1, "H₂O": 6}, "free_energy_kJ_per_mol": 25}]}, "its_clusters_with_outer_waters": [{"hydrogen_bonds_given_to_the_outer_waters": 10, "hydrogen_bonds_taken_from_them": 5, "ωB97M-V_charge_on_them_e": 0.33, "B3LYP-D4_bonds_to_the_centre_Å": {"ring N (like atom 1) of CH₂N₅": [2.277], "H₂O": [2.359, 2.362, 2.386, 2.388, 2.395]}, "ωB97M-V_chemical_potential_less_that_with_no_outer_waters_kJ_per_mol": -28.9}], "the_first_cluster's_B3LYP-D4_atoms_Å": "Cd 0.000 0.000 0.000; N -3.558 -0.653 -0.387; C -2.824 -1.712 0.107; N -1.493 -1.697 0.277; N -1.180 -2.942 0.690; N -2.258 -3.659 0.756; N -3.321 -2.920 0.396; H -4.554 -0.717 -0.183; H -3.167 0.265 -0.158; O -0.012 -0.409 -2.352; O -1.684 1.667 -0.277; O 1.588 1.601 -0.703; O -0.280 0.741 2.260; O 1.980 -1.037 0.753; H -0.951 -0.532 -2.650; H 0.266 0.440 -2.764; H -1.406 2.438 0.261; H -1.837 1.985 -1.201; H 1.251 2.055 -1.509; H 1.789 2.281 -0.015; H 0.618 0.747 2.658; H -0.524 1.691 2.194; H 2.660 -0.908 0.040; H 1.874 -2.015 0.882; O 2.099 3.137 1.487; H 2.829 3.771 1.554; H 2.350 2.359 2.041; O -0.628 3.422 1.580; H 0.354 3.519 1.581; H -0.979 4.146 2.119; O -3.726 -2.158 -4.931; H -3.080 -2.780 -5.302; H -4.091 -1.700 -5.705; O 2.436 0.732 2.766; H 2.438 -0.001 2.101; H 2.980 0.439 3.511; O -2.626 -0.451 -3.065; H -3.110 -0.601 -2.218; H -3.019 -1.057 -3.736; O -2.154 2.241 -2.901; H -2.438 1.323 -3.123; H -2.869 2.851 -3.199; O 1.410 -3.660 0.950; H 1.578 -4.182 1.749; H 0.420 -3.478 0.922; O -4.160 3.946 -3.718; H -4.435 4.564 -3.021; H -3.893 4.517 -4.456; O 2.238 -4.365 -1.566; H 1.932 -4.188 -0.643; H 1.636 -5.044 -1.905; O 3.572 -0.300 -1.311; H 3.143 -0.883 -1.986; H 2.987 0.485 -1.249; O 2.183 -1.990 -2.996; H 1.325 -1.549 -2.809; H 2.157 -2.841 -2.498; O 0.515 2.225 -3.116; H 0.900 2.582 -3.930; H -0.461 2.391 -3.159"}], "run_times": ["a search by a learned potential (OrbMol-v2, with a cheap continuum), with single points by B3LYP-D4 in C-PCM water in PySCF, 3 runs (3 to 25 atoms): 18 to 315 s each on 8 vCPUs (AMD EPYC).", "relaxation of the likeliest forms by B3LYP-D4 in C-PCM water, in PySCF, 6 runs (16 to 27 atoms): 116 to 1,198 s each on 8 vCPUs (AMD EPYC, Intel Xeon).", "a search by a learned potential (OrbMol-v2, with a cheap continuum), with single points and forces by B3LYP-D4 in C-PCM water in PySCF (25 atoms): 228 s on 8 vCPUs (Intel Xeon).", "relaxation of the likeliest forms by B3LYP-D4 in C-PCM water, in PySCF, 2 runs (3 to 8 atoms): 17 to 67 s each on 4 vCPUs (AMD EPYC).", "vibrations by B3LYP-D4 in C-PCM water, in PySCF, 2 runs (3 to 8 atoms): 5 to 66 s each on 4 vCPUs (AMD EPYC).", "def2-TZVPD single points in PySCF, in four functionals in SMD water, and in ωB97M-V also in C-PCM and a vacuum, 14 runs (3 to 24 atoms): 11 to 973 s each on 4 vCPUs (AMD EPYC, Intel Xeon).", "vibrations by B3LYP-D4 in C-PCM water, in PySCF, 7 runs (16 to 24 atoms): 158 to 1,018 s each on 16 vCPUs (AMD EPYC, Intel Xeon).", "a search of outer waters by a learned potential (OrbMol-v2, with a cheap continuum), 10 runs (44 to 63 atoms): 699 to 1,659 s each on 32 vCPUs (AMD EPYC, Intel Xeon).", "relaxation with outer waters by B3LYP-D4 in C-PCM water, in PySCF, 9 runs (44 to 60 atoms): 413 to 1,009 s each on 16 vCPUs (AMD EPYC, Intel Xeon).", "def2-TZVPD single points in PySCF, in three functionals in SMD water, 5 runs (58 to 63 atoms): 701 to 1,155 s each on 32 vCPUs (AMD EPYC).", "def2-TZVPD single points in PySCF, in three functionals in SMD water, 5 runs (44 to 55 atoms): 691 to 1,082 s each on 16 vCPUs (AMD EPYC, Intel Xeon).", "vibrations with outer waters by B3LYP-D4 in C-PCM water, in PySCF, 10 runs (44 to 60 atoms): 1,327 to 2,785 s each on 32 vCPUs (AMD EPYC, Intel Xeon).", "a search by a learned potential (OrbMol-v2, with a cheap continuum), with single points by B3LYP-D4 in C-PCM water in PySCF (27 atoms): 349 s on 16 vCPUs (Intel Xeon).", "a search by a learned potential (OrbMol-v2, with a cheap continuum), with single points and forces by B3LYP-D4 in C-PCM water in PySCF, 2 runs (27 atoms): 636 to 948 s each on 16 vCPUs (AMD EPYC).", "a search for forms with more bound waters by a learned potential (OrbMol-v2, with a cheap continuum), with single points by B3LYP-D4 in C-PCM water in PySCF (27 atoms): 144 s on 8 vCPUs (AMD EPYC).", "relaxation with outer waters by B3LYP-D4 in C-PCM water, in PySCF (63 atoms): 1,242 s on 32 vCPUs (Intel Xeon)."]}